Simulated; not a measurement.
{"formula": "Sr2AuIn6", "space_group": "P-3m1", "property": "optical response and colour of a metal", "method": {"name": "r²SCAN", "program": "dft", "known_error": "In our tests on 21 metals, its reflectance near 633 nm missed the measured one by 4 percentage points in the median, but by 19 to 28 in copper, TiN and AuAl₂, and in an earlier test by 38 in VN."}, "notes": ["The spectrum is that of independent particles, without local fields or spin–orbit coupling. The free electrons' damping isn't calculated, but taken as 0.1 eV. The transitions between bands are smeared by 0.1 eV, and their lifetimes, which would smooth peaks and dips, are left out.", "A reflectance is a flat surface's at normal incidence, and the colour is that of its mirror reflection in daylight. They and ε are means over polarisations. The film is free-standing and has that mean ε, and the sunlight is AM1.5G. The sphere is far smaller than the wavelength, and a value for a range is a mean over photon energy. The dip is the lowest clear local minimum from 390 to 750 nm, and its place is only rough.", "The lowest plasmon is taken as the first energy at which ε₁ rises through zero with an ε₂ under 2, or under 5 if that zero is sharp. The strongest peak of energy loss can lie far higher. Over 8 eV ε₁ often grazes zero, so the plasmon can be many eV wide, and another zero could have counted. Its energy hasn't been tested against measurement."], "structure": {"cell": {"a": 6.586, "c": 6.46}, "sites": [["Sr", "2d", "1/3", "2/3", 0.1452], ["Au", "1a", 0, 0, 0], ["In", "6i", 0.1732, 0.8268, 0.6784]], "relaxed_in": "r²SCAN", "starting_structure": "a calculated one from the Alexandria database"}, "values": {"unscreened_plasma_energy_of_free_electrons_eV": 4.94, "least_unscreened_plasma_energy_over_polarisations_eV": 4.5, "polarisation_of_plasmon_and_onset": "across c", "lowest_plasmon_eV": 10.95, "interband_onset_eV": null, "reflectance_percent": {"450 nm": 57, "550 nm": 64, "633 nm": 66, "650 nm": 67}, "permittivity_at_633_nm": {"ε1": -12, "ε2": 16}, "dip_in_reflectance": {"wavelength_nm": 440, "reflectance_percent": 56}, "interband_ε2": {"0.5 eV": 88, "0.75 eV": 66, "1 eV": 53, "1.25 eV": 33, "1.5 eV": 24, "2 eV": 15, "3 eV": 13, "5 eV": 3.8}, "plasmonic_quality_−ε1/ε2_at_633_nm": 0.74, "colour_CIELAB": {"L*": 84, "a*": 0, "b*": 5, "C*": 5}, "sunlight_absorbed_by_an_opaque_piece_percent": 29, "daylight_through_a_10_nm_film_percent": 28, "width_of_hyperbolic_range_eV": 0.0, "absorption_of_a_small_sphere_in_water_um2_per_um3": {"400 to 700 nm": 17, "700 to 1350 nm": 3.6}, "mean_interband_ε2_from_800_to_2500_nm": 50}, "ground_state": {"method": "r²SCAN", "program": "dft", "energy_above_hull_meV_per_atom": 67, "magnetic_order": "none"}, "notes_on_the_results": {"notes": ["The free electrons' plasma energy is 4.94 eV (5.1 across c and 4.5 along c). The plasmon is given for light polarised across c, where the crystal conducts best. With the transitions between bands, the lowest plasmon lies at 10.95 eV, where that polarisation's ε₁ rises through zero and ε₂, with the free electrons' part, is 0.41.", "For light polarised across c, the ε₂ of the transitions between bands is already over 1 at 0.3 eV, the lowest energy that is looked at, so no onset is given. A clear window, in which it stays under 1 just above the plasmon, is looked for only where the plasmon lies under 5 eV.", "At 633 nm, by axis, ε is −16 + 17i across c and −3.9 + 14i along c. Depending on the polarisation, it reflects 73% across c and 54% along c, a contrast of 18 points by the unrounded values.", "The absorption of a small sphere of it in water has no strong, clear peak between 0.5 and 5 eV, but rises to 135 μm² per μm³ by 5 eV. The sphere's plasmon needs ε₁ near −3.5 and a small ε₂."]}, "run_times": {"this_property": ["r²SCAN single point with independent-particle optics (9 atoms, 336 k-points, 137 bands, k·p interpolation between the k-points): 79 s on 4 vCPUs (AMD EPYC)."]}}